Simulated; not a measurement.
{"formula": "Fe2NiB", "space_group": "I-4", "property": "Bader charges", "method": {"name": "r²SCAN, with Bader's analysis of the density", "program": "our DFT code", "known_error": "In our tests on over 100 crystals, our DFT code's and VASP's mean charges of an element differed by 0.01 e in the median, and by about 0.3 e at most, in perchlorates, where our DFT code's match a calculation with all the electrons."}, "notes": ["Sites are numbered by element in the order of the structure's list, and are given only where an element's atoms differ by 0.05 e or more.", "A Bader charge is not an oxidation state: in a salt it's usually smaller, and in an alloy it also counts how the atoms share the space.", "Our own script averages the atoms' charges, and gives any maximum of the density on a bond between two like atoms of a non-metal or metalloid to those atoms.", "Electrons between the atoms, as in an electride, count as an atom's unless the density has a maximum there.", "The remaining notes are on the crystal's structure and ground state.", "r²SCAN puts the magnetic metals Cr, Fe and Co too low in energy beside many of their compounds, so one that has been made can seem unstable, most of all where that element is among its competing phases.", "r²SCAN can give a metal moments that are too large, or that the real one lacks, and can choose the wrong order."], "structure": {"cell": {"a": 8.542, "c": 4.234}, "sites": [["Fe", "8g", 0.0393, 0.1345, 0.2333], ["Fe", "8g", 0.0796, 0.6157, -0.0033], ["Ni", "8g", 0.1687, 0.7198, 0.4965], ["B", "8g", 0.0524, 0.2065, 0.7363]], "relaxed_in": "r²SCAN", "starting_structure": "a calculated one from the Materials Project"}, "values": {"mean_charges_e": {"Fe": 0.43, "Ni": -0.15, "B": -0.7}, "charges_of_unlike_sites_e": {"Fe1": 0.46, "Fe2": 0.39}, "mean_basin_volumes_Å3": {"Fe": 9.8, "Ni": 10.4, "B": 8.5}}, "ground_state": {"method": "r²SCAN", "program": "our DFT code", "energy_above_hull_meV_per_atom": 61, "magnetic_order": "ferromagnetic"}, "run_times": {"this_property": ["Our DFT code, r²SCAN single point with Bader charges (16 atoms, 648 k-points, spin-polarised): 89 s on 16 vCPUs (AMD EPYC)."]}}